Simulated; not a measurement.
{"formula": "TaMn2B4", "space_group": "Immm", "property": "Bader charges", "method": {"name": "r²SCAN, with Bader's analysis of the density", "program": "our DFT code", "known_error": "In our tests on over 100 crystals, our DFT code's and VASP's mean charges of an element differed by 0.01 e in the median, and by about 0.3 e at most, in perchlorates, where our DFT code's match a calculation with all the electrons."}, "notes": ["Sites are numbered by element in the order of the structure's list, and are given only where an element's atoms differ by 0.05 e or more.", "A Bader charge is not an oxidation state: in a salt it's usually smaller, and in an alloy it also counts how the atoms share the space.", "Our own script averages the atoms' charges, and gives any maximum of the density on a bond between two like atoms of a non-metal or metalloid to those atoms.", "Electrons between the atoms, as in an electride, count as an atom's unless the density has a maximum there.", "The values leave out spin–orbit coupling.", "The remaining notes are on the crystal's structure and ground state.", "r²SCAN can give a metal moments that are too large, or that the real one lacks, and can choose the wrong order."], "structure": {"cell": {"a": 3.022, "b": 3.158, "c": 12.926}, "sites": [["Ta", "2a", 0, 0, 0], ["Mn", "4j", 0.5, 0, 0.1877], ["B", "4i", 0, 0, 0.4289], ["B", "4j", 0.5, 0, 0.3549]], "relaxed_in": "r²SCAN", "starting_structure": "a calculated one from the Materials Project"}, "values": {"mean_charges_e": {"Ta": 1.61, "Mn": 0.72, "B": -0.76}, "charges_of_unlike_sites_e": {"B1": -0.85, "B2": -0.67}, "mean_basin_volumes_Å3": {"Ta": 10.7, "Mn": 9.3, "B": 8.1}}, "ground_state": {"method": "r²SCAN", "program": "our DFT code", "energy_above_hull_meV_per_atom": 0, "magnetic_order": "ferromagnetic"}, "run_times": {"this_property": ["Our DFT code, r²SCAN single point with Bader charges (7 atoms, 1,600 k-points, spin-polarised): 18 s on 16 vCPUs (Intel Xeon)."]}}